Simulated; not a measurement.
{"formula": "InCrSnF6", "space_group": "P3m1", "property": "band gap and magnetic moments under pressure", "method": {"name": "r²SCAN+U+rVV10 (U = 1 eV on Cr), from cells of slightly less and more volume with the shape and atoms relaxed, at 0 K", "program": "dft", "known_error": "In our tests of r²SCAN on nine mostly stiff crystals without moments, the gap's dE/d ln V was on average 1.0 eV from the measured one and its dE/dP 7 meV per GPa, though a soft crystal's error per GPa can be many times that, and those tests say nothing of a magnet's slopes."}, "notes": ["Its molecules, chains or layers are only weakly bound to one another, so the modulus, and any slope per GPa, is rough.", "The slopes leave out spin–orbit coupling, which can change them.", "The remaining notes are on the crystal's structure and ground state.", "In our tests on five chlorides and bromides, the gap in r²SCAN with a U was up to 1.5 eV too narrow. We have tested no fluoride, whose gap may be several eV too narrow.", "r²SCAN+U+rVV10 can choose the wrong magnetic order, or give one to a crystal that really has none."], "caution": "The crystal's structure or ground state is in some doubt; see the notes after the results.", "values": {"gap_slope_with_pressure_meV_per_GPa": -184, "gap_slope_with_log_volume_eV": 3.5, "least_direct_gap_slope_with_log_volume_eV": 3.5, "log_moment_slope_with_log_volume": -0.01, "hydrostatic_bulk_modulus_GPa": 19.0}, "structure": {"cell": {"a": 5.739, "c": 4.878}, "sites": [["In", "1a", 0, 0, 0], ["Cr", "1b", "1/3", "2/3", 0.4353], ["Sn", "1c", "2/3", "1/3", 0.5207], ["F", "3d", 0.1749, 0.8251, 0.6472], ["F", "3d", 0.5016, 0.4984, 0.2263]], "relaxed_in": "r²SCAN+U+rVV10 (U = 1 eV on Cr)", "starting_structure": "a calculated one from the Alexandria database"}, "ground_state": {"method": "r²SCAN+U+rVV10", "program": "dft", "energy_above_hull_meV_per_atom": 69, "band_gap_eV": 2.66, "band_gap_with_spin_orbit_eV": 2.64, "magnetic_order": "ferromagnetic", "kind_of_order_is_decided_in_this_method": false}, "notes_on_the_results": {"notes": ["With 2% less and more volume (steps of 0.02 in ln V), and the shape and atoms relaxed, in the same magnetic order, the pressure changes by +0.42 and −0.34 GPa, which is a bulk modulus of 19.0 GPa. Each 1% of volume changes a by 0.07% and c by 0.85%.", "The r²SCAN+U+rVV10 gap changes by −71 meV when squeezed and by +69 meV when stretched, so dE/d ln V is 3.50 eV and dE/dP is −184.3 meV per GPa.", "The gap stays direct, so the least direct gap has nearly the same slope.", "The integral of the spin density's size, which is 0.35 μB per atom, changes by +0.03% when squeezed and by −0.03% when stretched, so d ln m/d ln V is −0.01. The net moment doesn't change.", "The remaining notes are on the crystal's structure and ground state.", "The crystal's relaxation began in space group P3 with 9 atoms in the primitive cell, and ended within 0.03 Å of the higher symmetry of space group P3m1.", "The magnetic order is undecided, since the lowest states are too close to rank with confidence.", "The gap depends on the order: in r²SCAN+U+rVV10 and on the same k-points, another state, with opposed spins and no net moment, has a gap that is 0.14 eV wider."]}, "run_times": {"this_property": ["r²SCAN+U+rVV10 relaxation in a fixed cell, 5 runs (9 atoms, 324 k-points, spin-polarised): from 15 s (1 step) to 37 s (6 steps) on 16 vCPUs (AMD EPYC), summing to 2.0 min.", "r²SCAN+U+rVV10 single point with band energies, 3 runs (9 atoms, 324 k-points, spin-polarised): from 16 s to 20 s (both of those: bands at 53 k-points) on 16 vCPUs (AMD EPYC), summing to 52 s.", "Together these used 46 vCPU-minutes."]}}